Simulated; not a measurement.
{"material": "amorphous Si₀.₆La₀.₄O₁.₈ on 4H-SiC", "family": "amorphous insulators on GaN and silicon carbide", "design": {"channel": "4H-SiC", "host": "Si", "guest": "La", "share": 0.4, "nitrogen": 0}, "what": "one cell of amorphous Si₀.₆La₀.₄O₁.₈", "formula": "La16O72Si24", "method": "Quenched from the melt with the learned potential PET-MAD, which also gave the vibrations, and relaxed with its cell in r²SCAN (our DFT code). The gap with vibrations is from one snapshot, so its difference from the gap at rest is noisy. A gap is at Γ. It passes over one filled level for every 20 anions, and up to as many empty ones that are spread over fewer than ten atoms. The optical permittivity is from r²SCAN in VASP.", "check_against_measurements": {"summary": "Barriers for holes were compared with 18 photoemission values from three groups, mostly of simple oxides on GaN. A change of insulator within one group's values was 0.63 eV off, against 1.03 eV for predicting no change, but among the metal oxides alone it was hardly better than predicting no change. Barriers for electrons failed the same check (1.6 eV off, no better than no change), and oxynitrides, the interface's own dipole and the other properties are unchecked.", "properties": {"barrier for holes": {"bar": "missed, with an error in a change of 0.63 eV, where 0.5 was allowed and predicting no change gives 1.03", "least_change_taken_as_resolved": "0.65 eV"}}, "failed": {"barrier for electrons": "an error in a change of 1.63 eV, against a bar of 0.50 and 1.60 for predicting no change"}}, "known_limit": "Against 12 measured cases on GaN and SiC, ten of this method's conduction edges were within about 0.8 eV, as often high as low. MgO's was about 3 eV too low, and that of an oxide of Al and Ti 1.5 eV too high. So a change in the barrier for electrons between insulators was no better than predicting none.", "caveats": ["By our own rule, a cell is partly crystallised if its cations' strongest Bragg peak is over half a perfect crystal's. Glassy ones have 0.15 to 0.4 of it, and some lie between.", "The hybrid's gaps of these glasses can miss those of real films by about 2 eV either way. Silica's is 9.9 eV against a measured 8.9 (Afanas'ev and Stesmans, 2000), and MgO's barriers on GaN are 2.3 eV for holes and 0.1 for electrons, against a measured 1.2 and 2.8 (Supardan and colleagues, 2019)."], "quench_ps": 14.4, "partly_crystallised": false, "density_g_cm3": 3.9, "optical_permittivity_zz": 2.882, "gap_ev": {"r2scan": 4.808, "hse06": 5.947, "dielectric_dependent_pbe0": 7.607, "dielectric_dependent_pbe0_with_vibrations": 7.479}, "cations": {"La": {"anions_around": 6.812, "median_bond_angstrom": 2.512}, "Si": {"anions_around": 4.0, "median_bond_angstrom": 1.629}}, "largest_force_left_ev_angstrom": 0.045, "structure_from_learned_potential": {"lattice_angstrom": [[11.961, 0.0, 0.0], [0.0, 11.961, 0.0], [0.0, 0.0, 11.961]], "sites_fractional": [["La", 0.1328, 0.0957, 0.2679], ["O", 0.906, 0.8343, 0.0532], ["Si", 0.1308, 0.5396, 0.0077], ["O", 0.4097, 0.9155, 0.47], ["Si", 0.8873, 0.038, 0.665], ["La", 0.5977, 0.7408, 0.2337], ["La", 0.9883, 0.3426, 0.5539], ["O", 0.0825, 0.4426, 0.4322], ["O", 0.3581, 0.6144, 0.4549], ["O", 0.5635, 0.1099, 0.7338], ["O", 0.6136, 0.2244, 0.5246], ["Si", 0.8546, 0.1313, 0.1848], ["Si", 0.5659, 0.1648, 0.8552], ["O", 0.8987, 0.7297, 0.7242], ["O", 0.5189, 0.4963, 0.5611], ["O", 0.058, 0.9511, 0.9544], ["O", 0.3494, 0.87, 0.0129], ["Si", 0.9862, 0.9432, 0.0678], ["O", 0.9107, 0.0121, 0.7966], ["La", 0.3254, 0.3376, 0.7531], ["O", 0.1647, 0.19, 0.0975], ["O", 0.4454, 0.095, 0.3572], ["La", 0.851, 0.9239, 0.3822], ["Si", 0.8037, 0.3785, 0.1625], ["O", 0.7523, 0.618, 0.6061], ["O", 0.4554, 0.6727, 0.9754], ["O", 0.6864, 0.167, 0.9202], ["O", 0.9073, 0.057, 0.0752], ["O", 0.3968, 0.4954, 0.8631], ["O", 0.5193, 0.2961, 0.8474], ["Si", 0.2157, 0.3025, 0.044], ["Si", 0.4085, 0.5679, 0.5796], ["O", 0.1302, 0.9758, 0.7675], ["O", 0.3066, 0.4906, 0.6226], ["O", 0.7616, 0.5807, 0.8304], ["Si", 0.9536, 0.7936, 0.6165], ["La", 0.2646, 0.3681, 0.4494], ["O", 0.0786, 0.9299, 0.1639], ["Si", 0.8293, 0.6102, 0.7186], ["O", 0.0842, 0.8035, 0.6079], ["O", 0.5719, 0.8461, 0.0331], ["O", 0.758, 0.0656, 0.4588], ["Si", 0.8328, 0.7871, 0.1592], ["La", 0.5837, 0.4557, 0.9314], ["O", 0.7512, 0.4059, 0.0365], ["O", 0.9271, 0.3979, 0.8777], ["La", 0.8665, 0.2242, 0.9294], ["Si", 0.2456, 0.9922, 0.7026], ["Si", 0.4126, 0.9585, 0.3426], ["Si", 0.3767, 0.7706, 0.7435], ["O", 0.4868, 0.0925, 0.9417], ["La", 0.2234, 0.7759, 0.165], ["O", 0.8171, 0.5498, 0.4124], ["O", 0.8835, 0.9157, 0.6038], ["Si", 0.351, 0.6088, 0.9143], ["Si", 0.4161, 0.5953, 0.3319], ["La", 0.9995, 0.5838, 0.3105], ["O", 0.4227, 0.6884, 0.647], ["Si", 0.0374, 0.0312, 0.8472], ["O", 0.7129, 0.7543, 0.416], ["O", 0.4677, 0.8287, 0.8259], ["O", 0.0451, 0.1591, 0.8766], ["O", 0.1119, 0.1988, 0.4653], ["O", 0.5075, 0.9124, 0.2594], ["O", 0.3238, 0.0808, 0.762], ["O", 0.934, 0.5176, 0.6992], ["O", 0.3468, 0.2569, 0.5788], ["O", 0.5489, 0.5756, 0.337], ["O", 0.0654, 0.9798, 0.4335], ["O", 0.4777, 0.2962, 0.2559], ["O", 0.256, 0.5924, 0.0108], ["O", 0.8994, 0.474, 0.1745], ["O", 0.7207, 0.3663, 0.2635], ["O", 0.916, 0.7576, 0.2605], ["Si", 0.0166, 0.4564, 0.7957], ["O", 0.2794, 0.2246, 0.311], ["O", 0.2144, 0.0317, 0.5754], ["Si", 0.7396, 0.1766, 0.5317], ["Si", 0.0954, 0.0772, 0.5217], ["O", 0.2968, 0.6943, 0.8234], ["O", 0.7248, 0.1152, 0.1963], ["O", 0.3973, 0.1138, 0.1482], ["O", 0.3181, 0.3525, 0.1166], ["O", 0.7481, 0.882, 0.2061], ["O", 0.1537, 0.7136, 0.3267], ["O", 0.2832, 0.9378, 0.2962], ["O", 0.1004, 0.3807, 0.725], ["O", 0.9329, 0.0963, 0.2864], ["O", 0.5083, 0.464, 0.1046], ["O", 0.391, 0.699, 0.2503], ["La", 0.2242, 0.818, 0.4719], ["Si", 0.4632, 0.8124, 0.9642], ["O", 0.7894, 0.1303, 0.6572], ["O", 0.0734, 0.5514, 0.8816], ["O", 0.8764, 0.2593, 0.136], ["O", 0.8134, 0.2889, 0.5037], ["La", 0.6524, 0.4168, 0.4326], ["O", 0.7602, 0.6813, 0.1156], ["La", 0.8722, 0.5696, 0.0008], ["La", 0.5869, 0.0284, 0.1067], ["Si", 0.7879, 0.6632, 0.4793], ["La", 0.4646, 0.1044, 0.5774], ["O", 0.2676, 0.2651, 0.9256], ["O", 0.91, 0.7298, 0.5016], ["O", 0.3618, 0.4772, 0.284], ["O", 0.128, 0.4072, 0.0346], ["La", 0.3008, 0.0707, 0.9701], ["O", 0.063, 0.6157, 0.0948], ["O", 0.3047, 0.8696, 0.6829], ["Si", 0.3983, 0.1836, 0.2629], ["Si", 0.4231, 0.4011, 0.1836], ["O", 0.9983, 0.1027, 0.6151]]}, "structure_after_r2scan": {"lattice_angstrom": [[11.903, 0.418, -0.411], [0.418, 11.74, -0.272], [-0.411, -0.272, 12.369]], "sites_fractional": [["La", 0.123, 0.0978, 0.2593], ["O", 0.8922, 0.8309, 0.0531], ["Si", 0.1173, 0.5404, 0.9969], ["O", 0.416, 0.926, 0.4706], ["Si", 0.8985, 0.0429, 0.65], ["La", 0.6013, 0.7268, 0.2386], ["La", 0.9663, 0.3777, 0.5294], ["O", 0.0848, 0.4539, 0.4249], ["O", 0.3718, 0.643, 0.4791], ["O", 0.5718, 0.0563, 0.7418], ["O", 0.6058, 0.2228, 0.5185], ["Si", 0.8484, 0.1324, 0.162], ["Si", 0.5667, 0.1385, 0.8472], ["O", 0.9417, 0.7409, 0.7074], ["O", 0.5237, 0.484, 0.547], ["O", 0.0287, 0.9132, 0.9311], ["O", 0.3478, 0.8898, 0.0258], ["Si", 0.9784, 0.9315, 0.0488], ["O", 0.9171, 0.0309, 0.7799], ["La", 0.3106, 0.3404, 0.7589], ["O", 0.1675, 0.1951, 0.0985], ["O", 0.4522, 0.0977, 0.3609], ["La", 0.8668, 0.9249, 0.3753], ["Si", 0.81, 0.3857, 0.1546], ["O", 0.7614, 0.664, 0.6048], ["O", 0.4271, 0.676, 0.0101], ["O", 0.6854, 0.1932, 0.8961], ["O", 0.9023, 0.055, 0.0559], ["O", 0.4172, 0.4824, 0.8836], ["O", 0.4879, 0.258, 0.8204], ["Si", 0.2091, 0.3129, 0.0598], ["Si", 0.4213, 0.5645, 0.5881], ["O", 0.133, 0.9522, 0.7648], ["O", 0.3195, 0.4913, 0.6207], ["O", 0.7954, 0.642, 0.8249], ["Si", 0.9801, 0.7906, 0.5974], ["La", 0.2628, 0.3625, 0.4615], ["O", 0.0836, 0.9295, 0.1382], ["Si", 0.8477, 0.6458, 0.7116], ["O", 0.1087, 0.7972, 0.5812], ["O", 0.5685, 0.8307, 0.0545], ["O", 0.7433, 0.0615, 0.4292], ["Si", 0.8288, 0.7926, 0.1572], ["La", 0.5512, 0.3554, 0.9858], ["O", 0.7488, 0.4059, 0.0298], ["O", 0.9142, 0.3915, 0.8529], ["La", 0.874, 0.2236, 0.9217], ["Si", 0.246, 0.9824, 0.7097], ["Si", 0.4166, 0.9615, 0.3464], ["Si", 0.385, 0.7557, 0.7589], ["O", 0.5097, 0.0931, 0.9542], ["La", 0.2308, 0.7751, 0.1599], ["O", 0.8239, 0.5259, 0.4433], ["O", 0.9055, 0.9177, 0.5865], ["Si", 0.3522, 0.5981, 0.9239], ["Si", 0.4172, 0.6141, 0.3577], ["La", 0.0199, 0.59, 0.2934], ["O", 0.4503, 0.6683, 0.677], ["Si", 0.0422, 0.0094, 0.8448], ["O", 0.7275, 0.7408, 0.3966], ["O", 0.4657, 0.8135, 0.8539], ["O", 0.0699, 0.1297, 0.8986], ["O", 0.1112, 0.2132, 0.4745], ["O", 0.512, 0.9061, 0.2709], ["O", 0.3114, 0.0769, 0.7789], ["O", 0.925, 0.5224, 0.6888], ["O", 0.3401, 0.2487, 0.5951], ["O", 0.5487, 0.5783, 0.3483], ["O", 0.0744, 0.9949, 0.425], ["O", 0.4531, 0.3111, 0.292], ["O", 0.2452, 0.5768, 0.9944], ["O", 0.9036, 0.4787, 0.1703], ["O", 0.7231, 0.3816, 0.2449], ["O", 0.9227, 0.7659, 0.2543], ["Si", 0.0026, 0.4537, 0.7862], ["O", 0.2679, 0.2162, 0.3172], ["O", 0.2134, 0.028, 0.5869], ["Si", 0.7337, 0.1699, 0.5117], ["Si", 0.0999, 0.0895, 0.5218], ["O", 0.3035, 0.68, 0.825], ["O", 0.7157, 0.1405, 0.1514], ["O", 0.4054, 0.1364, 0.1543], ["O", 0.2714, 0.38, 0.1625], ["O", 0.7448, 0.8926, 0.2072], ["O", 0.1607, 0.7219, 0.3118], ["O", 0.2863, 0.9506, 0.2922], ["O", 0.0946, 0.3784, 0.7206], ["O", 0.92, 0.085, 0.2661], ["O", 0.4735, 0.4526, 0.1322], ["O", 0.3897, 0.7196, 0.2802], ["La", 0.238, 0.8278, 0.4606], ["Si", 0.4546, 0.8085, 0.985], ["O", 0.7844, 0.1212, 0.6309], ["O", 0.0501, 0.552, 0.8765], ["O", 0.8862, 0.2599, 0.1315], ["O", 0.8071, 0.277, 0.4856], ["La", 0.6461, 0.4058, 0.4158], ["O", 0.7598, 0.6827, 0.12], ["La", 0.8531, 0.5726, 0.9881], ["La", 0.5816, 0.0166, 0.129], ["Si", 0.7998, 0.6595, 0.4794], ["La", 0.4755, 0.1014, 0.5853], ["O", 0.2933, 0.2877, 0.9622], ["O", 0.9262, 0.7179, 0.4903], ["O", 0.3461, 0.5042, 0.3134], ["O", 0.108, 0.4063, 0.02], ["La", 0.303, 0.0843, 0.972], ["O", 0.0589, 0.623, 0.086], ["O", 0.3188, 0.8591, 0.6898], ["Si", 0.3918, 0.1881, 0.275], ["Si", 0.3913, 0.4154, 0.2162], ["O", 0.0008, 0.1103, 0.6075]]}, "run_times": ["r²SCAN and HSE06 on the channel's crystal in our DFT code (8 atoms): 8 s on 16 vCPUs (Intel Xeon).", "melt, quench and vibrations of the glass with PET-MAD, 6 runs (112 atoms): 1,949 to 2,708 s each on 4 vCPUs (AMD EPYC).", "r²SCAN relaxation of the glass in our DFT code, 6 runs (112 atoms): 209 to 543 s each on 16 vCPUs (AMD EPYC).", "levels of the glass in our DFT code, once with HSE06 and twice with dielectric-dependent PBE0, 6 runs (112 atoms): 307 to 638 s each on 16 vCPUs (AMD EPYC).", "melt and quench of the insulator on the channel with PET-MAD, 10 runs (278 atoms): 649 to 1,363 s each on 16 vCPUs (AMD EPYC, Intel Xeon).", "r²SCAN relaxation of the stack in our DFT code, 10 runs (374 atoms): 213 to 959 s each on 16 vCPUs (AMD EPYC, Intel Xeon)."]}